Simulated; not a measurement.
{"formula": "Ba2In2O5", "space_group": "P4/mmm", "property": "Seebeck coefficient against doping and temperature", "of": {"carriers": "electrons"}, "method": {"name": "Boltzmann equation at a constant relaxation time, on HSE06's bands with spin–orbit coupling, as our own script fitted them to its levels and r²SCAN's", "program": "The DFT code and BoltzTraP2 26.3.1", "known_error": "In our tests on 16 doped crystals with gaps under 1 eV in r²SCAN, it missed 66 measured coefficients by 20 μV/K in the median, and nine in ten by under 70. Our checks add no k-points between the lines that a note describes, so a value can occasionally be off by several times what they show, above all where many bands cross near an edge, as in a supercell."}, "notes": ["Each mass is that of one parabolic band with as many electrons and the same conductivity or Seebeck coefficient.", "The values without an axis are for grains of all orientations side by side.", "While one sign of carrier conducts, the coefficient depends on how the relaxation time changes with energy, and not on its length. The second set of values has scattering in proportion to the density of states, which in doped crystals missed measurements by more, nearly always falling short, and sometimes had the wrong sign.", "The highest power factor is sought among the dopings of 10¹⁷ to 10²¹ per cm³ that give the coefficient the carriers' own sign, and leave the Fermi level within 0.5 eV of the gap.", "Doping only moves the Fermi level in the static crystal's bands, which is crude at 10²¹ per cm³. Phonon drag and polarons are left out, and whether the crystal can be so doped or so heated isn't calculated.", "The remaining notes are on the crystal's structure and ground state.", "The gap of an oxide of Zn, Cd, In or tetravalent Sn in r²SCAN is often half the real one."], "caution": "Some of these results are doubtful; see the notes after them.", "values": {"net_doping_per_cm3": [1e+18, 1e+19, 1e+20, 1e+21], "seebeck_coefficient_microvolt_per_K": {"300 K": [-316, -138, -37, null], "600 K": [-407, -217, -73, null], "900 K": [-462, -268, -104, null]}, "seebeck_coefficient_with_scattering_by_density_of_states_microvolt_per_K": {"300 K": [-270, -101, -18, null], "600 K": [-357, -170, -39, null], "900 K": [-408, -216, -61, null]}, "seebeck_coefficient_by_axis_microvolt_per_K": {"a": {"300 K": [-317, -139, -37, null], "600 K": [-408, -217, -73, null], "900 K": [-462, -269, -106, null]}, "c": {"300 K": [-316, -138, -36, null], "600 K": [-406, -215, -70, null], "900 K": [-458, -264, -99, null]}}, "conductivity_over_relaxation_time_1e18_per_ohm_m_s": {"300 K": [0.11, 1.1, 9.6, null], "600 K": [0.11, 1.1, 9.4, null], "900 K": [0.1, 1.0, 9.2, null]}, "conductivity_over_relaxation_time_by_axis_1e18_per_ohm_m_s": {"a": {"300 K": [0.13, 1.3, 11, null], "600 K": [0.12, 1.2, 11, null], "900 K": [0.12, 1.2, 11, null]}, "c": {"300 K": [0.078, 0.76, 6.4, null], "600 K": [0.074, 0.72, 6.3, null], "900 K": [0.07, 0.69, 6.1, null]}}, "undoped_seebeck_coefficient_microvolt_per_K": {"900 K": -375}, "undoped_seebeck_coefficient_with_scattering_by_density_of_states_microvolt_per_K": {"900 K": -793}, "undoped_seebeck_coefficient_by_axis_microvolt_per_K": {"a": {"900 K": -272}, "c": {"900 K": -883}}, "undoped_conductivity_over_relaxation_time_1e18_per_ohm_m_s": {"900 K": 0.00097}, "undoped_conductivity_over_relaxation_time_by_axis_1e18_per_ohm_m_s": {"a": {"900 K": 0.0012}, "c": {"900 K": 0.00049}}, "undoped_carriers_of_each_sign_per_cm3": {"900 K": 7100000000000000.0}, "fermi_level_above_the_conduction_band_bottom_eV": {"300 K": [-0.03, 0.06, 0.28, null], "600 K": [-0.11, 0.02, 0.28, null], "900 K": [-0.22, -0.03, 0.26, null]}, "conductivity_mass_in_electron_masses": {"300 K": [0.25, 0.26, 0.29, null], "600 K": [0.26, 0.27, 0.3, null], "900 K": [0.28, 0.28, 0.31, null]}, "seebeck_mass_in_electron_masses": {"300 K": [0.25, 0.25, 0.27, null], "600 K": [0.26, 0.26, 0.27, null], "900 K": [0.26, 0.26, 0.27, null]}, "highest_power_factor_over_relaxation_time_1e10_W_per_m_K2_s": {"300 K": 2.1, "600 K": 5.8, "900 K": 10}, "doping_at_that_power_factor_per_cm3": {"300 K": 1e+19, "600 K": 3e+19, "900 K": 6e+19}, "seebeck_coefficient_at_that_power_factor_microvolt_per_K": {"300 K": -131, "600 K": -134, "900 K": -136}, "gap_of_these_bands_eV": 1.45}, "structure": {"cell": {"a": 4.212, "c": 8.351}, "sites": [["Ba", "1a", 0, 0, 0], ["Ba", "1b", 0, 0, 0.5], ["In", "2h", 0.5, 0.5, 0.2465], ["O", "1c", 0.5, 0.5, 0], ["O", "4i", 0, 0.5, 0.2838]], "relaxed_in": "r²SCAN", "starting_structure": "a calculated one from the Open Quantum Materials Database"}, "ground_state": {"method": "r²SCAN", "program": "dft", "energy_above_hull_meV_per_atom": 44, "magnetic_order": "none"}, "notes_on_the_results": {"notes": ["The bands are r²SCAN's, corrected by a fit to HSE06's own levels at 54 k-points. Near the edges the fit misses a point that is left out of it by about 9 meV, on average.", "The bands have a gap of 1.45 eV, against a gap of 0.72 eV in r²SCAN with spin–orbit coupling.", "Within 0.3 eV of their bottom, the conduction bands have minima at Γ (one valley).", "The sums count the calculated bands' states within 1.2 eV of the band edges, with BoltzTraP2's limit on the Fermi function's argument (fd._FD_XMAX) set to 60. For the second set, our script finds the mean squared velocity at each energy in bins of 0.005 meV, on up to eight randomly shifted k-meshes.", "BoltzTraP2 interpolated the bands from 299 k-points that symmetry leaves distinct, and misses further points near the edges by about 1 meV. The crystal's lattice planes lie up to 8.4 Å apart, so each k-point near a band edge was put on a line of 12 across the zone, at right angles to those planes. As a check, the sums were repeated with lines of half as many, and with a Fourier series that is smoother from one line to the next, each time with other random shifts. That changes the given tables of Seebeck coefficients and conductivities by 1% or less, with a coefficient's size taken as at least 86 μV/K and at most 500.", "The undoped values hang on the gap, and the coefficient above all on the assumption that electrons and holes have the same relaxation time. At 900 K they hold only for a perfect crystal, since a real one's defects can outnumber so few carriers. At 300 and 600 K so few carriers cross the gap that they aren't given.", "A null Seebeck coefficient at one doping is where the Fermi level would lie over 0.5 eV beyond the gap, which wasn't calculated.", "The remaining notes are on the crystal's structure and ground state.", "Another structure of this formula, one from the Materials Project in space group Ima2, lies 43 meV per atom below the crystal."]}, "run_times": {"this_property": ["r²SCAN+SOC single point with band energies, 5 runs (9 atoms, 128 k-points): from 6 s (bands at 12 k-points) to 14 s (bands at 93 k-points) on 16 vCPUs, summing to 47 s.", "Gaussian-process model of a hybrid's correction to the bands, 4 runs: 1 to 2 s each on 4 vCPUs (AMD EPYC), summing to 5 s.", "HSE06+SOC single point with band energies, 3 runs (9 atoms, 75 k-points, light settings): from 52 s (bands at 12 k-points) to 61 s (bands at 18 k-points) on 16 vCPUs, summing to 2.8 min.", "r²SCAN+SOC single point with band energies (9 atoms, 128 k-points, bands at 143 k-points): 21 s on 16 vCPUs (Intel Xeon).", "BoltzTraP2, band interpolation and Boltzmann transport, 3 runs (9 atoms, 7 bands): from 11 s to 11 s (both of those: 299 irreducible k-points) on 4 vCPUs (AMD EPYC), summing to 33 s.", "BoltzTraP2, band interpolation and search for valleys (9 atoms, 7 bands, 162 irreducible k-points): 3 s on 4 vCPUs (AMD EPYC).", "Together these used 66 vCPU-minutes."]}}